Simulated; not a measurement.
{"formula": "MgCN2", "space_group": "R-3m", "property": "shifts of the vibrations at Γ with pressure", "method": {"name": "harmonic modes at Γ, from force constants by perturbation theory in r²SCAN, in cells with 2% less and more volume, with the shape and atoms relaxed", "program": "The DFT code, with our own scripts for the modes and their slopes", "known_error": "In our tests on 14 insulators without moments, half of 62 measured slopes, all under 10 cm⁻¹ per GPa, were met within 0.4, and nine in ten within 1.1."}, "notes": ["A Grüneisen parameter is −d ln ν/d ln V, and a slope is that times the frequency over the bulk modulus, both at zero pressure and 0 K.", "Polar modes are taken at their transverse frequencies.", "In our tests, two codes' Grüneisen parameters differed by up to 0.15 for lines above 170 cm⁻¹, and mostly by up to 0.4 for those from 90 to 150, and none under 90 was compared.", "The remaining notes are on the crystal's structure and ground state.", "The gap in r²SCAN is typically 20 to 30% too narrow, by our tests."], "caution": "The crystal's structure or ground state is in some doubt; see the notes after the results.", "values": {"highest_mode_slope_cm-1_per_GPa": 7.8, "highest_mode_gruneisen_parameter": 0.35, "least_gruneisen_parameter_of_modes_from_50_cm-1": -0.03, "modes": [{"frequency_cm-1": 260, "symmetry": "Eg", "allowed_in": "Raman", "gruneisen_parameter": 1.42, "slope_cm-1_per_GPa": 3.8, "kinetic_energy_and_motion": "N 100%; turns CN₂ groups"}, {"frequency_cm-1": 302, "symmetry": "Eu", "allowed_in": "infrared", "gruneisen_parameter": 2.55, "slope_cm-1_per_GPa": 8.0, "kinetic_energy_and_motion": "Mg 62%, N 22%, C 16%; stretches Mg–N"}, {"frequency_cm-1": 349, "symmetry": "A2u", "allowed_in": "infrared", "gruneisen_parameter": 1.8, "slope_cm-1_per_GPa": 6.5, "kinetic_energy_and_motion": "Mg 62%, N 30%; stretches Mg–N"}, {"frequency_cm-1": 679, "symmetry": "Eu", "allowed_in": "infrared", "gruneisen_parameter": -0.03, "slope_cm-1_per_GPa": -0.2, "kinetic_energy_and_motion": "C 65%, N 35%; bends CN₂ groups"}, {"frequency_cm-1": 1355, "symmetry": "A1g", "allowed_in": "Raman", "gruneisen_parameter": 0.34, "slope_cm-1_per_GPa": 4.8, "kinetic_energy_and_motion": "N 100%; stretches C–N symmetrically"}, {"frequency_cm-1": 2140, "symmetry": "A2u", "allowed_in": "infrared", "gruneisen_parameter": 0.35, "slope_cm-1_per_GPa": 7.8, "kinetic_energy_and_motion": "C 73%, N 26%; stretches C–N antisymmetrically"}], "bulk_modulus_GPa": 96, "percent_change_of_axes_for_1_percent_of_volume": {"a": 0.45, "c": 0.11}}, "structure": {"cell": {"a": 3.264, "c": 14.125}, "sites": [["Mg", "3a", 0, 0, 0], ["C", "3b", 0, 0, 0.5], ["N", "6c", 0, 0, 0.4134]], "relaxed_in": "r²SCAN", "starting_structure": "a calculated one from the Materials Project"}, "ground_state": {"method": "r²SCAN", "program": "dft", "energy_above_hull_meV_per_atom": 0, "magnetic_order": "none"}, "notes_on_the_results": {"notes": ["A separate calculation of its harmonic spectrum, by frozen waves, found no imaginary mode at its own wavevectors.", "The remaining notes are on the crystal's structure and ground state.", "Learned potentials relaxed some other structures of this formula and put them higher, and DFT didn't calculate them, so one may still be lower."]}, "run_times": {"this_property": ["r²SCAN relaxation in a fixed cell, 5 runs (4 atoms, 864 k-points): from 3 s (1 step) to 6 s (4 steps) on 4 vCPUs (AMD EPYC), summing to 21 s.", "r²SCAN DFPT Γ-point phonons with their ground state, 3 runs (4 atoms, 196 k-points): 7 to 19 s each on 4 vCPUs, summing to 33 s.", "Together these used 3.6 vCPU-minutes."]}}